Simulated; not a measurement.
{"subject": "A step of wet etching: the Si–O bond of SiH₂(OSiH₃)–OSiH₃, attacked in water by HF, with 3 further water molecules", "context": "The cluster is a free molecule that stands for one site of hydrogen silsesquioxane, with no lattice to hold it. The etchant is met in dilute HF. Clusters and etchants are crossed systematically, so this needn't be a workable etch, and one step's rate isn't a film's etch rate.", "cluster_smiles": "[SiH3]O[SiH2:1][O:2][SiH3]", "etchant_smiles": "[FH:3]", "numbered_atoms": "1 is the centre, 2 leaves it, and 3 or an atom like it attacks. Protons on N, O, S and halogens are free to move, so the names are of the starting forms.", "total_charge": 0, "method": {"search": "A learned potential (OrbMol-v2), with a correction for the solvent that we fitted to DFT, searched at random for the complexes, intermediates and saddles, with protons passing directly or by way of the other molecules. It kept only paths on which the named etchant breaks the named bond, though a water may bind the centre too, and which leave the cluster's other bonds whole. So an attack by another of the molecules, on another bond or on a capping group may be faster. Most of that search ran on a quicker network that we taught to copy the potential, which then refined the lowest. All structures are closed shells, so no path by way of radicals, or of the solid's own electrons and holes, was searched.", "structures_and_vibrations": "B3LYP-D4 in PySCF, in a C-PCM continuum of water with SMD's radii (but at least 2 Å for metals), then converged the lowest candidates, followed each saddle downhill to both its ends by relaxations in short steps, and gave the vibrations, by differences of its forces. Its basis is def2-SVP on H to F, and def2-TZVP on heavier atoms without the main groups' f functions, with diffuse functions on N, chalcogens and halogens. Every structure, vibration and energy here is from DFT or beyond. ", "energies": "Final energies are single points by PySCF, in the def2-TZVPD basis with density fitting, in SMD's continuum of water at 25 °C, with SMD18's radii for Br and I and at least 2 Å for each metal. Elements past Kr have def2's scalar-relativistic core potentials, and there is no other relativity, no spin–orbit coupling and no counterpoise correction. The second continuum is C-PCM, with 1.2 times the van der Waals radii (1.32 Å for H, and at least 2.4 Å for metals) and no surface tensions. The values in a vacuum are on the same structures. There most ions with two or more negative charges don't bind their last electrons, which only the basis holds in. CCSD(T) is a composite estimate of its basis limit in a vacuum, with ωB97M-V's solvation energy added: Hartree–Fock in quadruple zeta, MP2's correlation extrapolated from triple and quadruple zeta (both by PySCF), and Psi4's DLPNO-CCSD(T) less its local MP2 in triple zeta, with its normal cut-offs, but for a tight one on pairs and looser ones on triples. The bases are jun-cc-pV(n+d)Z for H, B to F and Al to Cl, cc-pwCVnZ for the d block, and aug-cc-pwCVnZ less its highest diffuse shell for the heavier p block, with core potentials from Cu on. The d block's outer cores and the heavier p block's d shells are correlated, and other cores are frozen. On 14 small reactions of ours, the local approximation was 0.014 eV (0.6% of their mean size) from canonical CCSD(T) on average, and at most 0.04 eV (3%), and bound every complex a little too weakly. ωB97M-V was repeated in def2-QZVPPD, as a check of the basis. Psi4 repeated ωB97M-V as a second code, with PCMSolver's IEF-PCM on the same spheres, in the median of five tilings. It began from PySCF's orbitals in a small basis, and took from PySCF SMD's surface tensions and any core potentials' integrals.", "charges_and_bond_orders": "Charges, Wiberg's bond orders (both in intrinsic atomic orbitals) and frontier levels are ωB97M-V's in SMD. Atoms are numbered by their lines in that point's own structure, and angles are in degrees.", "free_energies": "A free energy adds to each method's energy the zero-point and thermal terms of a rigid rotor and harmonic oscillator, with Grimme's free-rotor entropy for soft modes, at 1 mol/L. Each state is the lowest arrangement that was found for it, with no symmetry number or entropy of conformers, so values are for one bond. Changes of conformer and of hydrogen bonds, the moves of protons away from an intermediate's centre or within the reactants' and products' complexes, and a metal's uptake of water are all taken to be fast.", "barriers_and_rates": "The barrier is the largest rise in free energy along the path, from the separate reactants, their complex, or any intermediate that is reached before that rise's top. B3LYP-D4, with estimated thermal terms, judges which minima off the path are so reached. But where such a minimum seemed deep enough to raise the barrier, and its way in lay within about 30 kJ/mol of that top, ωB97M-V at 25 °C settles it for all methods. Every method's barrier is along the path that is lowest by ωB97M-V, which needn't be its own lowest. Rates are Eyring's, with no tunnelling or recrossing. The continuum is that of pure water at 25 °C at every temperature, which is a rough stand-in for a hot or concentrated bath, and its own entropy is counted in the energy. Bringing molecules together costs a gas's entropy here, so a barrier from the separate reactants probably grows too fast with temperature, by roughly 15 kJ/mol in 100 K, and these rates give no reliable activation energy."}, "known_errors": "These calculations missed their check against measurements, in every method. On 31 measured rates of molecules in water, ωB97M-V's barriers are 13 kJ/mol (17%) off on average, which is over a hundredfold in rate. It orders 49 of 53 clearly different pairs of molecules' rates rightly, but its differences are about as far off as the measured ones are large. Against 19 etch rates of Si, Ge and their compounds, each taken as one site's barrier, it's 27 kJ/mol (30%) off, and orders only 16 of 21 clear pairs rightly, so it doesn't predict selectivities. Its 22 activation energies are 30 kJ/mol (51%) too low on average. No molecule tested an oxidation, fluoride's attack on Si, or any bond of Si or Ge but Si–O, and nothing tested HfO₂, ZrO₂, a low-k film or any III–V compound but AlN. For Si–O bonds, ωB97M-V's barriers are 13 kJ/mol (19%) too high on average for four methylsiloxanes with H₃O⁺ and OH⁻, but 30 (30%) too low against six etch rates of silica. In our own tests, three new searches in place of the one, with an earlier and less thorough way of following them up, moved 102 barriers by 4 kJ/mol (6%) on average, 13 of them by over 10, and by at most 26. Converging and vibrating the structures again in a triple-zeta basis on every atom moved 21 smaller cases' barriers by 1.2 kJ/mol (1.4%) on average, and by at most 4. The forces leave out the grid's response. Adding it, on a finer grid, moved 34 structures' free energies by 0.3 kJ/mol on average (0.4% of a typical barrier), and by at most 3.", "separate_reactants": {"about": "The zero of every level is the cluster alone at 1 mol/L, and the etchant together with its waters at 1 mol/L, each in the continuum.", "cluster": {"centre": "Si3", "centre's_charge": 1.41, "centre's_neighbours": [{"atoms": "Si3–O4", "group": "O(Si), which leaves", "length_ang": 1.635, "bond_order": 0.73, "charge": -1.02, "hydrogen_bonds_accepted": 0}, {"atoms": "Si3–O2", "group": "O(Si)", "length_ang": 1.636, "bond_order": 0.73, "charge": -1.02, "hydrogen_bonds_accepted": 0, "angle_from_the_leaving_atom": 110}, {"atoms": "Si3–H9", "group": "H", "length_ang": 1.476, "bond_order": 0.88, "charge": -0.2, "angle_from_the_leaving_atom": 108}, {"atoms": "Si3–H10", "group": "H", "length_ang": 1.477, "bond_order": 0.87, "charge": -0.2, "angle_from_the_leaving_atom": 110}], "highest_filled_eV": -10.707, "lowest_empty_eV": 0.926}, "etchant_with_its_waters": {"molecules": "HF + 3 H₂O", "highest_filled_eV": -11.694}}, "mechanism": "associative: the centre takes a new group, and the bond breaks afterwards", "lowest_path_found": [{"point": "the reactants' complex", "molecules": "Si₃H₈O₂ + HF + 3 H₂O", "free_energy_at_25_C_kJ_per_mol": {"ωB97M-V": 33.0, "PBE0-D3(BJ)": 30.0, "r²SCAN-D4": 30.7, "LC-ωPBE-D3(BJ)": 33.2, "CCSD(T)": 35.4, "ωB97M-V in C-PCM": 38.3}, "energy_without_thermal_terms_by_ωB97M-V_kJ_per_mol": -20.1, "centre": "Si3", "centre's_charge": 1.37, "centre's_neighbours": [{"atoms": "Si3–O4", "group": "O(Si), which leaves", "length_ang": 1.649, "bond_order": 0.72, "charge": -1.0, "hydrogen_bonds_accepted": 1}, {"atoms": "Si3–O2", "group": "O(Si)", "length_ang": 1.643, "bond_order": 0.73, "charge": -1.01, "hydrogen_bonds_accepted": 1, "angle_from_the_leaving_atom": 110}, {"atoms": "Si3–H13", "group": "H", "length_ang": 1.477, "bond_order": 0.88, "charge": -0.18, "angle_from_the_leaving_atom": 109}, {"atoms": "Si3–H14", "group": "H", "length_ang": 1.471, "bond_order": 0.89, "charge": -0.17, "angle_from_the_leaving_atom": 108}], "imaginary_modes_counted_as_real_per_cm": ["3i"]}, {"point": "saddle 1", "what": "Between the two ends of its descents, Si3–F6 forms, H18 moves from O8 to O7 and H22 moves from F6 to O8.", "unstable_mode_per_cm": "488i", "that_mode_mostly_changes": ["O7–H18", "O8–H18"], "free_energy_at_25_C_kJ_per_mol": {"ωB97M-V": 50.9, "PBE0-D3(BJ)": 50.4, "r²SCAN-D4": 42.1, "LC-ωPBE-D3(BJ)": 50.9, "CCSD(T)": 65.8, "ωB97M-V in C-PCM": 63.1}, "energy_without_thermal_terms_by_ωB97M-V_kJ_per_mol": -7.7, "centre": "Si3", "centre's_charge": 1.36, "centre's_neighbours": [{"atoms": "Si3–O4", "group": "O(Si), which leaves", "length_ang": 1.696, "bond_order": 0.64, "charge": -1.0, "hydrogen_bonds_accepted": 1}, {"atoms": "Si3–O2", "group": "O(Si)", "length_ang": 1.737, "bond_order": 0.58, "charge": -1.05, "hydrogen_bonds_accepted": 0, "angle_from_the_leaving_atom": 94}, {"atoms": "Si3–F6", "group": "F", "length_ang": 1.903, "bond_order": 0.34, "charge": -0.63, "hydrogen_bonds_accepted": 1, "angle_from_the_leaving_atom": 87}, {"atoms": "Si3–H13", "group": "H", "length_ang": 1.481, "bond_order": 0.86, "charge": -0.22, "angle_from_the_leaving_atom": 116}, {"atoms": "Si3–H14", "group": "H", "length_ang": 1.479, "bond_order": 0.86, "charge": -0.21, "angle_from_the_leaving_atom": 118}], "other_changing_bonds": [{"atoms": "F6–H22", "length_ang": 1.509, "bond_order": 0.16}, {"atoms": "O7–H18", "length_ang": 1.216, "bond_order": 0.41}, {"atoms": "O8–H18", "length_ang": 1.201, "bond_order": 0.43}]}, {"point": "intermediate 1", "what": "an adduct", "molecules": "Si₃H₈O₂F⁻ + H₃O⁺ + 2 H₂O", "free_energy_at_25_C_kJ_per_mol": {"ωB97M-V": 46.7, "PBE0-D3(BJ)": 45.7, "r²SCAN-D4": 39.1, "LC-ωPBE-D3(BJ)": 46.4, "CCSD(T)": 57.5, "ωB97M-V in C-PCM": 54.8}, "energy_without_thermal_terms_by_ωB97M-V_kJ_per_mol": -15.4, "centre": "Si3", "centre's_charge": 1.38, "centre's_neighbours": [{"atoms": "Si3–O4", "group": "O(Si), which leaves", "length_ang": 1.86, "bond_order": 0.45, "charge": -0.97, "hydrogen_bonds_accepted": 1}, {"atoms": "Si3–O2", "group": "O(Si)", "length_ang": 1.694, "bond_order": 0.64, "charge": -1.0, "hydrogen_bonds_accepted": 1, "angle_from_the_leaving_atom": 90}, {"atoms": "Si3–F6", "group": "F", "length_ang": 1.745, "bond_order": 0.46, "charge": -0.66, "hydrogen_bonds_accepted": 0, "angle_from_the_leaving_atom": 178}, {"atoms": "Si3–H13", "group": "H", "length_ang": 1.482, "bond_order": 0.85, "charge": -0.23, "angle_from_the_leaving_atom": 90}, {"atoms": "Si3–H14", "group": "H", "length_ang": 1.479, "bond_order": 0.86, "charge": -0.22, "angle_from_the_leaving_atom": 88}]}, {"point": "saddle 2", "what": "Between the two ends of its descents, Si3–O4 breaks, H20 moves from O7 to O8 and H22 moves from O8 to O4.", "unstable_mode_per_cm": "480i", "that_mode_mostly_changes": ["O8–H20", "O7–H20"], "free_energy_at_25_C_kJ_per_mol": {"ωB97M-V": 47.3, "PBE0-D3(BJ)": 44.8, "r²SCAN-D4": 36.9, "LC-ωPBE-D3(BJ)": 46.4, "CCSD(T)": 60.2, "ωB97M-V in C-PCM": 57.0}, "energy_without_thermal_terms_by_ωB97M-V_kJ_per_mol": -12.8, "centre": "Si3", "centre's_charge": 1.38, "centre's_neighbours": [{"atoms": "Si3–O4", "group": "O(Si), which leaves", "length_ang": 1.816, "bond_order": 0.49, "charge": -1.0, "hydrogen_bonds_accepted": 1}, {"atoms": "Si3–O2", "group": "O(Si)", "length_ang": 1.701, "bond_order": 0.63, "charge": -1.0, "hydrogen_bonds_accepted": 1, "angle_from_the_leaving_atom": 91}, {"atoms": "Si3–F6", "group": "F", "length_ang": 1.763, "bond_order": 0.44, "charge": -0.67, "hydrogen_bonds_accepted": 0, "angle_from_the_leaving_atom": 178}, {"atoms": "Si3–H13", "group": "H", "length_ang": 1.485, "bond_order": 0.84, "charge": -0.23, "angle_from_the_leaving_atom": 91}, {"atoms": "Si3–H14", "group": "H", "length_ang": 1.482, "bond_order": 0.85, "charge": -0.23, "angle_from_the_leaving_atom": 89}], "other_changing_bonds": [{"atoms": "O4–H22", "length_ang": 1.555, "bond_order": 0.16}, {"atoms": "O7–H20", "length_ang": 1.187, "bond_order": 0.44}, {"atoms": "O8–H20", "length_ang": 1.23, "bond_order": 0.4}, {"atoms": "O8–H22", "length_ang": 1.022, "bond_order": 0.67}]}, {"point": "the products' complex", "molecules": "Si₂H₅OF + SiH₄O + 3 H₂O", "free_energy_at_25_C_kJ_per_mol": {"ωB97M-V": 23.9, "PBE0-D3(BJ)": 27.7, "r²SCAN-D4": 26.1, "LC-ωPBE-D3(BJ)": 27.7, "CCSD(T)": 27.0, "ωB97M-V in C-PCM": 27.0}, "energy_without_thermal_terms_by_ωB97M-V_kJ_per_mol": -31.4, "centre": "Si3", "centre's_charge": 1.44, "centre's_neighbours": [{"atoms": "Si3–O4", "group": "OH(Si), which leaves", "length_ang": 2.817, "bond_order": 0.07, "charge": -0.89, "hydrogen_bonds_accepted": 1}, {"atoms": "Si3–O2", "group": "O(Si)", "length_ang": 1.625, "bond_order": 0.75, "charge": -1.01, "hydrogen_bonds_accepted": 0}, {"atoms": "Si3–F6", "group": "F", "length_ang": 1.634, "bond_order": 0.6, "charge": -0.6, "hydrogen_bonds_accepted": 0}, {"atoms": "Si3–H13", "group": "H", "length_ang": 1.468, "bond_order": 0.88, "charge": -0.19}, {"atoms": "Si3–H14", "group": "H", "length_ang": 1.469, "bond_order": 0.87, "charge": -0.2}]}], "barrier": {"at_25_C_kJ_per_mol": {"ωB97M-V": 50.9, "PBE0-D3(BJ)": 50.4, "r²SCAN-D4": 42.1, "LC-ωPBE-D3(BJ)": 50.9, "CCSD(T)": 65.8, "ωB97M-V in C-PCM": 63.1}, "range_over_the_methods_kJ_per_mol": 23.7, "that_range_as_percent_of_ωB97M-V's_barrier": 47, "by_ωB97M-V_it_runs": "from the separate reactants to saddle 1", "its_parts_by_ωB97M-V_kJ_per_mol": {"energy_in_a_vacuum": 37.8, "the_continuum": -45.5, "zero_point_energy": 3.2, "thermal_enthalpy": -2.4, "minus_T_times_entropy": 57.9}, "the_same_rise_by_the_structures'_B3LYP-D4_kJ_per_mol": 60.4, "the_same_rise_in_repeats_kJ_per_mol": {"ωB97M-V/def2-QZVPPD": 54.5, "ωB97M-V by Psi4": 50.8}}, "rates": [{"celsius": 25, "barrier_by_ωB97M-V_kJ_per_mol": 50.9, "log10_of_the_rate_per_second_with_1_mol_per_L_of_etchant": {"ωB97M-V": 3.9, "PBE0-D3(BJ)": 4.0, "r²SCAN-D4": 5.4, "LC-ωPBE-D3(BJ)": 3.9, "CCSD(T)": 1.3, "ωB97M-V in C-PCM": 1.7}, "log10_of_the_dilute_rate_constant_from_the_separate_reactants_by_ωB97M-V_L_per_mol_s": 3.9}, {"celsius": 80, "barrier_by_ωB97M-V_kJ_per_mol": 61.7, "log10_of_the_rate_per_second_with_1_mol_per_L_of_etchant": {"ωB97M-V": 3.7, "PBE0-D3(BJ)": 3.8, "r²SCAN-D4": 5.0, "LC-ωPBE-D3(BJ)": 3.8, "CCSD(T)": 1.6, "ωB97M-V in C-PCM": 1.9}}], "net_reaction": {"about": "That bond's reaction with the neutral reagent, between separate molecules in the continuum with no explicit water, each at 1 mol/L but for water, which is pure. Against eight measured equilibria, ωB97M-V's net reactions are 28 kJ/mol (109%) too favourable for the four in which HF replaces a borate's OH, and 6 (47%) off on average for the rest. Against the NBS tables (Wagman et al., J. Phys. Chem. Ref. Data 11, Suppl. 2, 1982), ωB97M-V in SMD hydrates a lone HF 14 kJ/mol (43%) too weakly, and a water 4 kJ/mol (16%) too strongly, which by itself makes the side with HF too high.", "smiles": "F + [SiH3]O[SiH2]O[SiH3] >> F[SiH2]O[SiH3] + O[SiH3]", "free_energy_at_25_C_kJ_per_mol": {"ωB97M-V": -27.2, "PBE0-D3(BJ)": -24.4, "r²SCAN-D4": -29.2, "LC-ωPBE-D3(BJ)": -23.3, "CCSD(T)": -25.1, "ωB97M-V in C-PCM": -24.3}, "energy_without_thermal_terms_by_ωB97M-V_kJ_per_mol": -23.5}, "other_saddles_or_held_points": {"about": "These are the structures' own B3LYP-D4 energies, with no thermal terms, above the reactants' complex. None is on the paths above.", "list": [{"between": ["the products' complex", "an adduct"], "is_a_saddle": true, "energy_kJ_per_mol": 14.4, "changing_bonds_ang": ["Si–O 2.26"]}, {"between": ["intermediate 1", "an adduct"], "is_a_saddle": true, "energy_kJ_per_mol": 19.0, "changing_bonds_ang": ["O–H 1.55", "O–H 1.18", "O–H 1.24", "O–H 1.02"]}, {"between": ["intermediate 1", "an adduct"], "is_a_saddle": true, "energy_kJ_per_mol": 26.6, "changing_bonds_ang": ["O–H 1.19", "O–H 1.23"]}]}, "starts_in_the_search": 10374, "series": ["Si–OSiH₃, with OSiH₃ or H on the centre, in which what changes is the number of H groups on the centre", "SiH₂(OSiH₃)–OSiH₃ with each etchant"], "structures_ang": {"the separate cluster": ["Si 0.548 -2.071 0.782", "O 0.091 -0.633 1.444", "Si -0.015 0.991 1.271", "O 0.068 1.395 -0.311", "Si -0.510 1.224 -1.845", "H 1.959 -2.357 1.134", "H 0.407 -2.004 -0.694", "H -0.331 -3.131 1.326", "H 1.122 1.634 1.957", "H -1.312 1.419 1.835", "H 0.535 0.589 -2.682", "H -1.727 0.377 -1.837", "H -0.835 2.566 -2.381"], "the reactants' complex": ["Si -2.501 0.289 -1.086", "O -0.892 0.013 -1.402", "Si 0.219 -1.197 -1.403", "O 0.481 -1.710 0.142", "Si 0.010 -2.918 1.187", "F 3.021 1.662 -0.253", "O 1.868 0.437 1.482", "O 0.475 2.621 -1.028", "O -0.158 2.205 1.650", "H -2.903 1.487 -1.854", "H -3.291 -0.893 -1.503", "H -2.672 0.529 0.366", "H -0.290 -2.334 -2.198", "H 1.476 -0.633 -1.917", "H -0.584 -4.027 0.405", "H -0.985 -2.366 2.133", "H 1.213 -3.376 1.916", "H 2.563 1.117 0.484", "H 1.485 -0.370 1.083", "H 1.084 1.026 1.659", "H 1.414 2.377 -0.904", "H 0.062 1.808 -1.372", "H -0.053 2.443 0.696", "H -1.042 1.811 1.716"], "saddle 1": ["Si -2.733 0.590 2.045", "O -2.391 -0.295 0.716", "Si -1.429 0.021 -0.695", "O -0.230 0.867 0.156", "Si 0.768 2.119 -0.258", "F -0.376 0.299 -2.255", "O 1.995 -2.350 -0.357", "O 1.723 -1.093 -2.402", "O 1.047 -1.046 1.693", "H -3.957 0.041 2.684", "H -2.982 2.019 1.709", "H -1.632 0.544 3.045", "H -2.437 0.849 -1.395", "H -1.203 -1.415 -0.969", "H 0.050 3.113 -1.090", "H 1.194 2.756 1.011", "H 1.975 1.644 -0.977", "H 1.844 -1.704 -1.376", "H 1.644 -1.848 0.453", "H 2.473 -0.481 -2.492", "H 0.566 -0.289 1.287", "H 0.884 -0.523 -2.368", "H 1.728 -0.648 2.258", "H 1.478 -3.171 -0.421"], "intermediate 1": ["Si -2.984 0.931 -0.504", "O -1.424 0.619 -0.042", "Si -0.298 1.583 0.779", "O 0.663 0.057 1.234", "Si 0.056 -1.275 2.005", "F -1.155 3.041 0.349", "O 2.317 -0.818 -2.121", "O 2.886 -0.016 0.191", "O -0.330 -1.176 -1.879", "H -3.768 1.494 0.621", "H -3.039 1.854 -1.663", "H -3.567 -0.372 -0.902", "H -0.567 1.833 2.215", "H 0.899 2.048 0.046", "H -1.008 -0.861 2.954", "H -0.511 -2.253 1.045", "H 1.161 -1.928 2.749", "H -0.674 -0.585 -1.172", "H 2.464 -0.137 -2.797", "H 2.706 -0.348 -0.787", "H 3.450 -0.673 0.634", "H 1.916 0.005 0.690", "H 1.327 -0.948 -2.076", "H -0.521 -2.074 -1.567"], "saddle 2": ["Si -2.937 1.006 -0.608", "O -1.418 0.621 -0.070", "Si -0.311 1.544 0.835", "O 0.628 0.052 1.274", "Si 0.106 -1.282 2.079", "F -1.173 3.023 0.411", "O 2.201 -0.780 -2.102", "O 2.909 -0.046 0.087", "O -0.321 -1.232 -1.787", "H -3.774 1.551 0.486", "H -2.901 1.965 -1.738", "H -3.536 -0.264 -1.086", "H -0.658 1.777 2.260", "H 0.892 2.067 0.147", "H 1.271 -1.926 2.737", "H -0.897 -0.911 3.112", "H -0.517 -2.273 1.162", "H -0.680 -0.609 -1.109", "H 2.301 -0.058 -2.745", "H 2.588 -0.418 -1.040", "H 3.462 -0.724 0.510", "H 2.035 -0.004 0.613", "H 1.199 -0.961 -2.007", "H -0.470 -2.118 -1.422"], "the products' complex": ["Si -0.864 -2.876 1.030", "O -1.564 -1.727 0.076", "Si -2.058 -0.200 -0.182", "O 0.652 0.086 -0.894", "Si 1.207 -1.036 -1.977", "F -3.648 -0.185 0.195", "O 1.687 0.426 1.499", "O 0.071 2.776 -1.089", "O 0.790 3.004 1.563", "H 0.381 -2.340 1.628", "H -1.806 -3.261 2.107", "H -0.559 -4.050 0.183", "H -2.022 0.136 -1.610", "H -1.459 0.767 0.748", "H 0.222 -1.086 -3.080", "H 1.321 -2.370 -1.336", "H 2.538 -0.651 -2.512", "H 1.353 1.347 1.656", "H 1.224 -0.133 2.142", "H 1.079 0.153 0.016", "H 0.672 3.234 -1.696", "H 0.303 1.822 -1.167", "H 0.495 3.016 0.619", "H -0.016 3.147 2.081"]}, "run_times": ["search by a learned potential (OrbMol-v2) plus a model of solvation (24 atoms): 701 s on 32 vCPUs (AMD EPYC).", "convergence of saddles, with the descents to their ends, by B3LYP-D4 in C-PCM water, in PySCF, 5 runs (24 atoms): 452 to 806 s each on 8 vCPUs (AMD EPYC).", "relaxation of the lowest candidates by B3LYP-D4 in C-PCM water, in PySCF, 5 runs (24 atoms): 169 to 416 s each on 8 vCPUs (AMD EPYC, Intel Xeon).", "vibrations by B3LYP-D4 in C-PCM water, in PySCF, 5 runs (24 atoms): 486 to 673 s each on 16 vCPUs (AMD EPYC).", "search by a learned potential (OrbMol-v2) plus a model of solvation, 2 runs (11 to 13 atoms): 119 to 238 s each on 16 vCPUs (AMD EPYC).", "relaxation of the lowest candidates by B3LYP-D4 in C-PCM water, in PySCF, 5 runs (2 to 13 atoms): 12 to 205 s each on 4 vCPUs (AMD EPYC).", "vibrations by B3LYP-D4 in C-PCM water, in PySCF, 5 runs (2 to 13 atoms): 7 to 270 s each on 4 vCPUs (AMD EPYC, Intel Xeon).", "search by a learned potential (OrbMol-v2) plus a model of solvation, 3 runs (2 to 9 atoms): 11 to 202 s each on 4 vCPUs (AMD EPYC).", "def2-TZVPD single points in PySCF, in four functionals in SMD water, and in ωB97M-V also in C-PCM and a vacuum, 10 runs (2 to 24 atoms): 11 to 648 s each on 4 vCPUs (AMD EPYC).", "ωB97M-V/def2-QZVPPD single point in SMD water, in PySCF, 5 runs (24 atoms): 261 to 395 s each on 8 vCPUs (AMD EPYC, Intel Xeon).", "ωB97M-V/def2-QZVPPD single point in SMD water, in PySCF, 2 runs (11 to 13 atoms): 45 to 73 s each on 4 vCPUs (AMD EPYC, Intel Xeon)."]}